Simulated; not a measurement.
{"formula": "CsTlBr2", "space_group": "R-3m", "property": "effective masses", "method": {"name": "r²SCAN+rVV10 without spin–orbit coupling or phonons, as the bare bands' conductivity masses, averaged over each edge's carriers at 300 K", "program": "The DFT code and BoltzTraP2 26.3.1", "known_error": "Without spin–orbit coupling, masses in compounds of Tl, Pb, Bi, Po or At can be far off, and in our tests on two lead chalcogenides were about four times the measured ones or more."}, "notes": ["A carrier's mass is the harmonic mean over directions.", "The distance to the next band is the least at one k-point, among the states within 0.1 eV of the edge.", "Spin–orbit coupling on its heavy atoms can change the masses markedly.", "Coordinates of k are in the reciprocal axes of the conventional cell.", "The remaining notes are on the crystal's structure and ground state.", "Without spin–orbit coupling, the gap in r²SCAN+rVV10 of a halide of Tl or Pb is typically about 10% too narrow.", "With spin–orbit coupling a gap in r²SCAN+rVV10 is usually too narrow, so it needn't be nearer the real one than the gap without."], "structure": {"cell": {"a": 4.886, "c": 23.87}, "sites": [["Cs", "3a", 0, 0, 0], ["Tl", "3b", 0, 0, 0.5], ["Br", "6c", 0, 0, 0.242]], "relaxed_in": "r²SCAN+rVV10", "starting_structure": "a calculated one from the Alexandria database"}, "values": {"electron_mass_mₑ": 0.48, "electron_masses_by_direction_mₑ": {"in the ab plane": 0.41, "along c": 0.71}, "electron_density_of_states_mass_mₑ": 0.48, "effective_density_of_conduction_states_at_300_K_per_cm3": 8.3e+18, "conduction_bottom_at": "zone-boundary point k = (0, 0, 1.5)", "distance_to_the_next_conduction_band_eV": 1.85, "hole_mass_mₑ": 2.4, "hole_masses_by_direction_mₑ": {"in the ab plane": 2.2, "along c": 3.0}, "hole_density_of_states_mass_mₑ": 7.0, "effective_density_of_valence_states_at_300_K_per_cm3": 4.7e+20, "valence_top_at": "near k = (0.26, 0.26, 1.5)", "distance_to_the_next_valence_band_eV": 0.77}, "ground_state": {"method": "r²SCAN+rVV10", "program": "dft", "energy_above_hull_meV_per_atom": 48, "magnetic_order": "none"}, "run_times": {"this_property": ["r²SCAN+rVV10 single point with band energies, 3 runs (4 atoms, 64 k-points): from 4 s (bands at 12 k-points) to 7 s (bands at 48 k-points) on 4 vCPUs (Intel Xeon), summing to 17 s.", "r²SCAN+rVV10 single point with band energies, 4 runs (4 atoms, 64 k-points): from 7 s (bands at 285 k-points) to 13 s (bands at 263 k-points) on 16 vCPUs (Intel Xeon), summing to 39 s.", "BoltzTraP2, band interpolation and Boltzmann transport (4 atoms, 2 bands, 568 irreducible k-points): 21 s on 4 vCPUs (AMD EPYC).", "Together these used 13 vCPU-minutes."]}}